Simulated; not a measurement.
{"subject": "Diffusion of one Rh adatom on monolayer h-BN", "series": ["Adatoms on monolayer h-BN, in which the adatom changes", "Rh adatoms on free-standing monolayers, in which the monolayer changes"], "substrate": "The cell has B₂₅N₂₅ and one adatom, in 12.50 × 12.50 Å at 60°, and is 15.5 Å high. The sheet is free-standing, with no atom held, and its unstrained r²SCAN+rVV10 lattice constant is 2.499 Å. The clean slab was relaxed in each semilocal method, also from one random shake, which found nothing lower by over 0.02 eV.", "method": {"r²SCAN+rVV10": "Plane-wave PAW in the DFT code, with a cutoff of 510 eV (the middle of a smooth one), 2 × 2 k-points centred on Γ, Gaussian smearing of 0.01 eV extrapolated to zero, and a dipole correction. Spin is collinear, with a free moment. Each site and saddle is converged to 0.03 eV/Å on DFT's own forces, and each saddle's DFT curvature along its path is negative or nearly zero, unless a doubt says otherwise. Forces had an SCF tolerance of 1e-6 eV an atom, which is looser than the default. Each energy had the default, and the program's search for lower electronic states.", "rev-vdW-DF2": "Converged in the same way at its own lattice constant (+0.4%), with a cutoff of 510 eV. Its points began at r²SCAN+rVV10's, and it had no search of its own for other sites or paths.", "PBEsol": "Converged in the same way at its own lattice constant (+0.2%), with a cutoff of 510 eV. r²SCAN+rVV10's points didn't give its barriers, so it had a search of its own, from those paths.", "HSE06+D3(BJ)": "Single points on r²SCAN+rVV10's structures, at 510 eV, with the search for lower electronic states. D3 has its published weights, under which its coefficients can jump along a path, so the barriers are HSE06's without it. Only each route's highest saddle was repeated.", "search": "The learned potential PET-MAD-S v1.6.0 and then PET-OMAD-S v1.0.0, corrected to this case's 30 r²SCAN+rVV10 points, proposed the structures. From 6 unlike places it found 2 sites and traced 2 paths between sites. Exchange with the surface's atoms isn't covered. Every energy here is DFT's, but which sites a saddle joins, and the stability of each point in other directions, rest on that corrected potential.", "left_out": "The energies have no zero-point or thermal part, and no spin–orbit coupling. The cell is neutral, and the surface has no defects but those named."}, "known_errors": ["Against 87 measured barriers on flat faces, mostly of metals, r²SCAN+rVV10's median error is 26% (0.08 eV), more often too high than too low, which misses our mark of 20%. Between cases that share an adatom or a substrate and differ by over 0.1 eV, it has the right order in 169 of 186 pairs, with a mean error of 47% of the mean difference. The measurements have errors too, and those of different laboratories sometimes differ severalfold. Only 9 of them aren't on metals (Ge(001), Si(001), TiO2(110), graphene), and there the median error is 31% (0.09 eV), or 26% in PBEsol.", "Against 26 measured adsorption energies of metal atoms, nearly all on metals, r²SCAN+rVV10's median error is 26% (0.53 eV; always guessing the measured median gives 15%), and it binds too strongly in 21. That misses our mark of 10%.", "A harder search from other starts, begun on another potential, was made for 10 random cases of this sort. It changed 1 of 8 barriers by over 0.03 eV (+0.03 eV), and 1 more had a value in only one of the searches. Rearranged structures are only met by chance, and it met one over 0.1 eV below the usual search's lowest in none of those cases. In one its lowest site was 0.4 eV (15%) higher.", "In 5 random cases on sheets, a wider cell changed barriers by a mean of 0.01 eV (2% of their mean size) and at most 0.02 eV, and adsorption energies by a mean of 0.03 eV (1% of their mean size) and at most 0.08 eV. In 1 case the larger cell gave no barrier."], "meanings": "An adsorption energy is from the clean slab and the free atom, and is negative where the atom binds. A barrier for hopping is the highest saddle on the lowest route that was found from the adatom's lowest site to a copy of it, less that site's energy. A structure counts as rearranged, and not as a site, if an atom of the slab has left its place, or if the adatom lies over 2 Å below where it would touch the slab from above (by covalent radii).", "energies_eV": {"barrier for hopping, in the easiest direction": {"r²SCAN+rVV10": 0.048, "rev-vdW-DF2": 0.049, "PBEsol": 0.078, "HSE06": 0.039}, "adsorption energy": {"r²SCAN+rVV10": -1.0, "rev-vdW-DF2": -1.355, "PBEsol": -1.711, "HSE06+D3(BJ)": -0.89}}, "agreement_between_methods": ["The barrier for hopping spans 0.039 eV among these 4 methods, or 73% of their mean size.", "The adsorption energy spans 0.821 eV among these 4 methods, or 66% of their mean size.", "They agree on the sign of each energy that more than one of them gives."], "rates_per_second": {"about": "At 25, 100, 250 and 400 °C, for crossing one copy of that saddle from the site that its barrier counts from, by transition-state theory with no tunnelling or recrossing. Every method takes r²SCAN+rVV10's prefactors, which treat the adatom alone, on a held slab, as a quantum harmonic oscillator. The prefactors haven't been checked against measurements, and an error of 0.1 eV in a barrier changes a rate 49-fold at 25 °C and 5.6-fold at 400 °C.", "hopping, in the easiest direction": {"prefactor": "1.2e12, 1.2e12, 1.2e12, 1.2e12 (from vibrations of 1.3, 1.6 and 5.2 THz at the site, and 1.8 and 5.2 THz across the saddle)", "note": "The barrier is under 3 kT from 25 °C in r²SCAN+rVV10, rev-vdW-DF2 and HSE06, and from 100 °C in PBEsol. The motion is then no longer by separate hops, and the rate is only a scale.", "r²SCAN+rVV10": "1.8e11, 2.6e11, 4.1e11, 5.1e11", "rev-vdW-DF2": "1.7e11, 2.6e11, 4.0e11, 5.0e11", "PBEsol": "5.7e10, 1.0e11, 2.1e11, 3.1e11", "HSE06": "2.6e11, 3.5e11, 4.9e11, 6.0e11", "fastest_over_slowest": "4.6, 3.4, 2.4, 2"}}, "routes_in_r²SCAN+rVV10": {"barrier for hopping, in the easiest direction": "Routes of this height span the whole plane. On the corrected potential one of them has 3 moves, of 1.0, 0.9 and 0.6 Å, and advances by (1.3, -2.2) Å."}, "sites_and_saddles_in_r²SCAN+rVV10": {"lowest site": {"place": "0.6 Å from the site above N", "nearest_neighbours_A": "1 N at 2.12, 2 B at 2.28", "height_over_the_clean_slab's_outermost_atom_A": 2.0, "most_displaced_atom_of_the_slab": "B, by 0.11 Å", "adatom's_Bader_charge_e": 0.12, "adatom's_Hirshfeld_moment_muB": 0.94, "cell's_moment_muB": 1.0, "highest_filled_and_lowest_empty_level_at_the_sampled_k_points_from_the_vacuum_eV": {"r²SCAN+rVV10": [-4.08, -2.94], "HSE06+D3(BJ)": [-4.79, -2.23]}, "atoms_around_the_adatom_A": "Rh 0.00 0.00 0.00; N -0.54 -0.30 -2.03; B 0.73 -1.03 -1.89; B -0.53 1.16 -1.89; N 1.98 -0.29 -1.98; N 0.73 1.88 -1.99; B -1.80 -1.03 -2.00; B 1.98 1.15 -2.00; N 0.72 -2.47 -1.98; N -1.79 1.88 -1.97; N -1.78 -2.46 -2.01; N -3.03 -0.29 -2.01; B -0.52 -3.19 -2.01; B -3.03 1.16 -2.00; B 3.23 -1.02 -1.98; B 0.72 3.32 -1.99"}, "saddle of the hop": {"energy_over_the_lowest_site_eV": 0.048, "place": "0.3 Å from the site above N", "nearest_neighbours_A": "1 N at 2.11, 1 B at 2.23, 2 B at 2.60", "height_over_the_clean_slab's_outermost_atom_A": 2.06, "most_displaced_atom_of_the_slab": "B, by 0.15 Å", "adatom's_Bader_charge_e": 0.11, "adatom's_Hirshfeld_moment_muB": 0.95, "cell's_moment_muB": 1.0, "highest_filled_and_lowest_empty_level_at_the_sampled_k_points_from_the_vacuum_eV": {"r²SCAN+rVV10": [-4.03, -3.11], "HSE06+D3(BJ)": [-4.67, -2.35]}, "adatom's_rough_share_of_the_motion_along_the_path": 0.91, "atoms_around_the_adatom_A": "Rh 0.00 0.00 0.00; N -0.26 0.15 -2.09; B 1.01 -0.58 -1.91; B -1.52 -0.57 -2.03; B -0.26 1.61 -2.03; N 1.00 -2.03 -2.02; N 2.26 0.15 -2.03; N -1.51 -2.02 -2.02; N 1.00 2.32 -2.02; B -0.25 -2.74 -2.04; B 2.25 1.59 -2.04; N -2.77 0.15 -2.09; N -1.51 2.32 -2.09; B -2.76 1.60 -2.10; B 2.25 -2.74 -2.05; B 3.50 -0.57 -2.05"}, "other site 1": {"energy_over_the_lowest_site_eV": 0.006, "place": "0.5 Å from a hexagon's centre", "nearest_neighbours_A": "1 B at 2.14, 1 N at 2.26, 1 N at 2.37, 1 B at 2.53", "height_over_the_clean_slab's_outermost_atom_A": 1.96, "most_displaced_atom_of_the_slab": "N, by 0.12 Å", "adatom's_Bader_charge_e": 0.1, "adatom's_Hirshfeld_moment_muB": 0.94, "cell's_moment_muB": 1.0, "highest_filled_and_lowest_empty_level_at_the_sampled_k_points_from_the_vacuum_eV": {"r²SCAN+rVV10": [-3.79, -2.53]}, "atoms_around_the_adatom_A": "Rh 0.00 0.00 0.00; B 0.81 0.62 -1.89; N 0.79 -0.84 -1.94; N -0.47 1.33 -1.90; B -0.48 -1.56 -1.93; B -1.73 0.60 -1.95; N -1.73 -0.84 -2.08; N 2.05 1.34 -2.01; B 2.05 -1.57 -1.92; B -0.47 2.78 -1.90; N -0.47 -3.01 -1.92; N -2.97 1.33 -1.95; B 3.29 0.61 -2.00; N 3.29 -0.84 -1.96; B -2.97 -1.56 -2.05; B 2.04 2.78 -1.98; N 0.78 3.49 -1.94; N 2.03 -3.00 -1.91"}}, "in_the_other_searches": {"PBEsol": {"lowest site": {"place": "0.3 Å from a hexagon's centre", "nearest_neighbours_A": "1 B at 2.14, 1 N at 2.23, 1 N at 2.26, 1 B at 2.40, 1 B at 2.44", "size_of_the_adatom's_moment_muB": 0.87}, "saddle of the easiest hop": {"place": "the site above N", "nearest_neighbours_A": "1 N at 2.06, 1 B at 2.24, 2 B at 2.41", "size_of_the_adatom's_moment_muB": 0.8}}}, "clean_surface": {"band_edges_on_a_Γ_centred_3x3_mesh_from_the_vacuum_eV": {"r²SCAN+rVV10": [-6.04, -0.84], "HSE06+D3(BJ)": [-6.57, -0.9]}, "the_same_at_the_k_points_of_the_adatom's_runs,_which_can_miss_the_edges": {"r²SCAN+rVV10": [-6.23, -0.84], "HSE06+D3(BJ)": [-6.77, -0.9]}}, "free_atom": {"moment_muB": {"r²SCAN+rVV10": 3.0, "rev-vdW-DF2": 3.0, "PBEsol": 3.0, "HSE06+D3(BJ)": 3.0}}, "run_times": ["r²SCAN+rVV10 scan of a sheet's lattice constant in the DFT code (2 atoms): 7 s on 8 vCPUs (AMD EPYC).", "r²SCAN+rVV10 relaxation of a clean slab (50 atoms): 38 s on 16 vCPUs (AMD EPYC).", "search for sites and paths on the learned potential PET-MAD-S v1.6.0 (51 atoms): 70 s on 8 vCPUs (Intel Xeon).", "r²SCAN+rVV10 single points that steer the search in the DFT code, 3 runs (51 atoms): 15 to 18 s each on one H100.", "search for sites and paths on the learned potential PET-OMAD-S v1.0.0, corrected to the DFT points so far, 5 runs (51 atoms): 66 to 170 s each on 8 vCPUs (AMD EPYC, Intel Xeon).", "r²SCAN+rVV10 points that settle a minimum, and its search for lower states, in the DFT code, 2 runs (51 atoms): 38 to 50 s each on one H100.", "r²SCAN+rVV10 points that settle a saddle, and its search for lower states, in the DFT code, 2 runs (51 atoms): 50 to 58 s each on one H100.", "r²SCAN+rVV10 single point of a clean slab, with the search for lower states, in the DFT code (50 atoms): 35 s on 16 vCPUs (AMD EPYC).", "r²SCAN+rVV10 states of a free atom in the DFT code (1 atoms): 51 s on 8 vCPUs (AMD EPYC).", "r²SCAN+rVV10 single point of a clean slab, for its band edges, in the DFT code (50 atoms): 6 s on one H200.", "r²SCAN+rVV10 single points for the adatom's vibrations in the DFT code, 2 runs (51 atoms): 17 to 19 s each on one H100.", "rev-vdW-DF2 scan of a sheet's lattice constant in the DFT code (2 atoms): 8 s on 8 vCPUs (AMD EPYC).", "rev-vdW-DF2 relaxation of a clean slab, 2 runs (50 atoms): 7 to 60 s each on 16 vCPUs (AMD EPYC).", "rev-vdW-DF2 single point of a clean slab, with the search for lower states, in the DFT code (50 atoms): 23 s on 16 vCPUs (AMD EPYC).", "rev-vdW-DF2 states of a free atom in the DFT code (1 atoms): 38 s on 8 vCPUs (AMD EPYC).", "rev-vdW-DF2 points that settle a saddle, and its search for lower states, in the DFT code, 2 runs (51 atoms): 44 to 149 s each on one H100.", "rev-vdW-DF2 points that settle a minimum, and its search for lower states, in the DFT code, 2 runs (51 atoms): 27 to 36 s each on one H100.", "PBEsol scan of a sheet's lattice constant in the DFT code (2 atoms): 7 s on 8 vCPUs (AMD EPYC).", "PBEsol relaxation of a clean slab, 2 runs (50 atoms): 7 to 28 s each on 16 vCPUs (AMD EPYC).", "PBEsol single point of a clean slab, with the search for lower states, in the DFT code (50 atoms): 20 s on 16 vCPUs (AMD EPYC).", "PBEsol states of a free atom in the DFT code (1 atoms): 18 s on 8 vCPUs (AMD EPYC).", "PBEsol points that settle a saddle, and its search for lower states, in the DFT code, 2 runs (51 atoms): 49 to 70 s each on one H100.", "PBEsol points that settle a minimum, and its search for lower states, in the DFT code, 2 runs (51 atoms): 22 to 32 s each on one H100.", "PBEsol single points that steer the search in the DFT code (51 atoms): 15 s on one H100.", "HSE06+D3(BJ) single point of a clean slab, with the search for lower states, in the DFT code (50 atoms): 27 s on one H200.", "HSE06+D3(BJ) states of a free atom in the DFT code (1 atoms): 57 s on 8 vCPUs (AMD EPYC).", "HSE06+D3(BJ) single point of a clean slab, for its band edges, in the DFT code (50 atoms): 14 s on one H200.", "HSE06+D3(BJ) single points, with the search for lower states, in the DFT code (51 atoms): 49 s on one H100."]}